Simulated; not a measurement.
{"defect": "a dangling bond on Si, backed by three O", "passivant": "H", "place": "5.9 Å into the amorphous SiO₂ from interface 1, Si(001) under nitrided SiO₂", "stack": "nitrided SiO₂ on Si(001)", "series": ["one dangling bond's passivants (at H148, a dangling bond on Si, backed by three O) in a stack of nitrided SiO₂ on Si(001), by the passivant", "H on the dangling bonds in a stack of nitrided SiO₂ on Si(001)"], "model": "The clean cell has 262 atoms and is 12.2 × 12.2 Å in the plane. It repeats 18 Å of Si and 12 Å of amorphous SiO₂, with no vacuum. In the plane the Si has r²SCAN's lattice constant (a = 5.444 Å). The film is one small, fully bonded network of about 2.3 g/cm³, which stands in for the glass. It has six N atoms near interface 1 and three near interface 2, but its band edges and permittivity are taken as the pure oxide's. The channel's atoms with one, two and three bonds to O or N number 4, 4 and 2 at interface 1, and 4, 6 and 1 at interface 2. The cell is one of 48 networks that were annealed by switching bonds under a model of springs, with five H atoms on chosen sorts of site. The learned potential PET-MAD relaxed the lowest, and r²SCAN chose among eight for a low energy, a clean gap, a small field in the channel and a usual density. The cell was aged until 47 anneals and pushes with PET-MAD proposed nothing that r²SCAN put 0.01 eV lower. r²SCAN then relaxed its atoms and its period. A real interface has many local structures, and this is only one.", "method": "Plane-wave PAW DFT in our DFT code, with waves that fade out about a cutoff of 510 eV and end at 561, the one k-point (¼, ¼, ¼) and 0.01 eV of Gaussian smearing. The meta-GGA r²SCAN and the screened hybrid HSE06 each relaxed all the atoms, at a fixed lattice. The learned potential PET-MAD, which knows no charge, relaxed 11 starts of the bare defect and 13 with the passivant, and proposed their forms. Rough neutral single points, and then the relaxed states' orbitals, suggested which charges could be stable with the Fermi level between about -1.6 and 2.7 eV on HSE06's scale below. No charge past ±4 was tried, nor past ±2 in a cell that differs from the clean one only by an O atom or an added H. r²SCAN relaxed the likeliest forms, and any that were built by rule, with the charge +1, 0 or −1 when bare and 0 with the passivant. In each charge that the passivated one held, it also relaxed any new form among the lowest two that another learned potential found from those forms and 32 or more distortions. HSE06 relaxed the lowest of them, and further starts. Each charge's lowest state was then solved again with a free spin and a search for lower electronic states. A charge counts only if it stays at the defect, and its periodic images are removed by this study's own solution of Komsa and Pasquarello's model for layered dielectrics. The single points are only of the charges that HSE06 holds. So small a cell can't show a shallow level. A layer's band edges are calculated apart, in the same functional on a k-mesh, and lined up by the potential at its inner atoms. They are the bulk material's, and lack a thin layer's confinement, though a monolayer's are those of the lone sheet. A crystal's have r²SCAN's shift from spin–orbit coupling, which nothing else has, and a glass's lie in the tails of its bands. No energy has vibrations or temperature.", "known_errors": "Against 10 measured activation energies of H₂'s reaction with dangling bonds and of the H's loss, with zero-point terms, HSE06 was 0.35 eV off on average (16% of their size). That missed our marks, but beat predicting no change between like cases. The others' mean misses were: HISS 0.36 eV (17%), r²SCAN 0.39 eV (18%). At the Si and Ge of a channel, its barriers counted from H₂ in the gas were on average 0.33 eV too low (21%), and its energies to free an H atom 0.48 eV too high (18%). Some of the measured barriers count from H₂ dissolved in the oxide, which could move that first error by 0.1 eV (6%) either way. Those are all in Si, SiGe, SiC or SiO₂, and no other material's, passivant's or step's energy was checked. r²SCAN's anharmonic X–H stretches were on average 2.6% from 12 measured ones, some of them on free surfaces. That failed our check, as it did no better between like cases than predicting no change. Against 10 measured levels of dangling bonds at Si and SiC under SiO₂, HSE06 was 0.58 eV off on average (28% of the gap). That failed our check, as it did no better between like cases than predicting no change. On Si its +1/0 levels were on average 0.31 eV too low (28%), and its 0/−1 levels 0.13 eV too high (12%). On SiC those of a C adatom over a second-layer C, which may not be the measured centre, were 2.01 eV too high (62%). Against 46 measured levels of main-group defects in bulk crystals, placed in the middle of such stacks' channels, HSE06 gave a value for 43, and was 0.13 eV off on average (7% of the gap). That missed our marks, but beat predicting no change between like cases. Against 24 measured levels of transition metals placed likewise, HSE06 was 0.18 eV off on average (13% of the gap). That passed our check. Against 9 measured levels in insulators, which are less surely assigned, HSE06 gave a value for 7, and was 0.54 eV off on average (8% of the insulator's calculated gap), mostly too low. That missed our marks, but beat predicting no change between like cases. Against 36 measured valence offsets at insulators, HSE06 was 0.73 eV off on average (36% of their size), mostly too low. That missed our marks, but beat predicting no change between like cases. HSE06's isotropic hyperfine couplings were a median of 22% from 9 measured ones. That missed our marks, but beat predicting no change between like cases. A 4×4 k-mesh moved r²SCAN's formation energies of seven defects by up to 0.03 eV (about 1%) in a stack on Si that is 12 Å wide, and a Si vacancy's by 0.18 eV (about 5%) in one of 11 Å. The search for forms had one round unless the method says two, and it can miss a lower one, above all in a glass. After one round, a harder search put some charge over 0.1 eV lower in r²SCAN in 18 of 70 random defects, by 0.55 eV on average (19% of those formation energies) and up to 1.3. After two, a third round did so in 8 of 50 others, by 0.47 eV on average (23% of those formation energies) and up to 1.0. A state with fewer than two unpaired electrons had our DFT code's light search for lower electronic states, and its standard one lowered none of 180 such states. In 139 defects, VASP's r²SCAN levels on the same structures differed by 0.02 eV on average (0.8% of the first layer's HSE06 gap). In 73 cases drawn at random, a wider search from another seed found a passivated form over 0.1 eV lower in r²SCAN for 21, by up to 3.44 eV (74% of its binding energy). In 69 cases, VASP's r²SCAN binding energy on the same structures differed by 0.03 eV on average (0.5%).", "notes": ["The passivated site is the clean stack's own, which was built round this H.", "In each charge the search preferred forms in which the passivant stays as a cap on that atom. One with other bonds can be lower.", "The lone interstitial: In HSE06's charge +1 it brings the new bond O219–H263. In HSE06's charge −1 it brings the new bond Si149–H263.", "Bare: The defect may have further levels in its own layer's wider gap, since a charge whose orbital lies in the bands of Si can't be kept on it here.", "Bare: At a level outside the gap of Si, one of the two charges would in time give its carrier to those bands. It stays at the defect here, since this thin cell's gap is wider or its own atoms hold it.", "With the passivant: No other charge was run, as no form had an orbital at the defect that could take one in that range. This cell can't show a shallow level.", "With the passivant: The defect may have further levels in its own layer's wider gap, since a charge whose orbital lies in the bands of Si can't be kept on it here.", "The interstitial H that some binding energies count from isn't at the named place in every charge. In HSE06 its charge +1 lies 3.1 Å into the amorphous SiO₂ and its charge −1 lies 3.2 Å into the amorphous SiO₂."], "conventions": "Edges, levels and orbitals count from each functional's own valence edge of Si, where that layer comes nearest to the bare defect, though a lone interstitial inside that layer counts from the edge at its own place. A built-in field makes that edge vary with depth, which moves any energy that changes the charge. A binding energy is what it takes to remove the passivant, and a reaction energy is negative where passivation gives energy off. An energy at an edge or at mid-gap has the Fermi level there in Si, and each defect in its lowest held charge. Atoms keep their numbers in the clean stack, added ones follow those, and z runs across the layers. Each near atom is at its periodic image nearest the defect, so a bond may cross the cell's edge. An IAO charge is an atom's charge in our DFT code's intrinsic atomic orbitals.", "band_edges_eV": {"HSE06": {"Si": {"valence": 0.0, "conduction": 1.13}, "amorphous SiO₂": {"valence": -3.78, "conduction": 3.69}}, "HISS": {"Si": {"valence": 0.0, "conduction": 1.41}, "amorphous SiO₂": {"valence": -4.28, "conduction": 4.26}}, "TASK": {"Si": {"valence": 0.0, "conduction": 1.0}, "amorphous SiO₂": {"valence": -3.59, "conduction": 4.91}}, "r²SCAN": {"Si": {"valence": 0.0, "conduction": 0.76}, "amorphous SiO₂": {"valence": -3.2, "conduction": 3.16}}, "G₀W₀ from HSE06, in the bulk crystal, on HSE06's scale, with no like correction to the defect's levels": {"known_error": "G₀W₀'s edges aren't shown to be better than the hybrids'. It has no vertex terms or vibrations, its gap of Si is 1.41 eV, or 26% over the 1.12 measured at room temperature, and a start from r²SCAN made seven crystals' gaps 6 to 15% narrower.", "Si": {"valence": -0.55, "conduction": 0.86}}}, "binding_energy_eV": {"against a free H atom": {"with both in charge 0": {"HSE06": 4.1, "HISS": 4.19, "r²SCAN": 4.11}, "at the valence edge": {"HSE06": 3.92, "HISS": 3.81, "r²SCAN": 4.11}, "at mid-gap": {"HSE06": 4.1, "HISS": 4.19, "r²SCAN": 4.11}, "at the conduction edge": {"HSE06": 4.1, "HISS": 4.19, "r²SCAN": 4.11}}, "against interstitial H, as found at one place 5.2 Å into the amorphous SiO₂": {"at the valence edge, where HSE06 gives that the charge +1": {"HSE06": 2.67, "r²SCAN": 3.11}, "at mid-gap, where HSE06 gives that the charge +1": {"HSE06": 3.41, "r²SCAN": 3.49}, "at the conduction edge, where HSE06 gives that the charge −1": {"HSE06": 3.17, "r²SCAN": 3.14}}}, "reaction_energy_at_mid-gap_eV": {"exchanging atoms with H₂ molecules": {"HSE06": -1.84, "HISS": -1.93, "r²SCAN": -1.77}}, "effect on the gap of Si": {"bare, it has a deep level in the gap; with the passivant, it is neutral across the gap": ["HSE06", "HISS"], "bare, it is neutral across the gap; with the passivant, it is neutral across the gap": ["r²SCAN"]}, "lowest_held_charges_as_the_Fermi_level_rises_through_that_gap": {"bare": {"HSE06": ["+1", "0"], "HISS": ["+1", "0"], "TASK": ["0"], "r²SCAN": ["0"]}, "passivated": {"HSE06": ["0"], "HISS": ["0"], "r²SCAN": ["0"]}}, "charge_transition_levels_eV": {"bare": {"+1/0": {"HSE06": 0.18, "HISS": 0.38, "TASK": -0.12, "r²SCAN": -0.2}, "0/−1": {"HSE06": 1.85, "HISS": 2.24, "TASK": 1.85, "r²SCAN": 1.53}}, "passivated": "No deep level was found."}, "agreement_of_the_functionals": {"spread_of_the_binding_energy_at_mid-gap": "0.09 eV, or 2% of HSE06's binding energy", "all_give_the_reaction_with_the_elements_one_sign": true, "all_give_one_effect_on_the_gap": false}, "bare_at_mid-gap_in_HSE06": [{"charge": "0", "net_spin_moment_mu_B": 1, "atoms": [{"atom": "Si147", "bonds_angstrom": {"O196": 1.635, "O199": 1.637, "O206": 1.639}, "bond_angles_degrees": [102.9, 113.1, 113.6], "iao_charge": 1.37, "iao_charge_in_the_clean_stack": 1.58}], "largest_move_of_a_host_atom_angstrom": {"within 5 Å": 0.06, "beyond": 0.05}, "hirshfeld_spins": {"Si147": 0.62}, "hyperfine_couplings_MHz": [{"atom": "Si147", "isotope": "Si-29", "isotropic": -1101.6, "principal_values": [-1214.5, -1045.4, -1044.9]}, {"atom": "O206", "isotope": "O-17", "isotropic": -75.4, "principal_values": [-101.0, -63.3, -61.8]}, {"atom": "O196", "isotope": "O-17", "isotropic": -61.9, "principal_values": [-85.7, -50.5, -49.5]}, {"atom": "O199", "isotope": "O-17", "isotropic": -51.9, "principal_values": [-76.5, -40.1, -39.1]}], "localised_orbitals": [{"eV": -0.68, "spin": "up", "filling": 1.0, "share_on_the_near_atoms": 0.95, "largest_shares": {"Si147": 0.57, "O206": 0.1, "O196": 0.09, "O199": 0.09}}], "included_correction_for_periodic_images_eV": 0.0}], "passivated_in_HSE06": [{"charge": "0", "net_spin_moment_mu_B": 0, "atoms": [{"atom": "Si147", "bonds_angstrom": {"H148": 1.459, "O196": 1.627, "O199": 1.628, "O206": 1.631}, "bond_angles_degrees": [104.1, 107.4, 108.9, 108.9, 113.6, 113.9], "iao_charge": 1.58, "iao_charge_in_the_clean_stack": 1.58}, {"atom": "H148", "bonds_angstrom": {"Si147": 1.459}, "iao_charge": -0.19, "iao_charge_in_the_clean_stack": -0.19}], "distances_across_the_defect_angstrom": {"Si147–H148": 1.46}, "largest_move_of_a_host_atom_angstrom": {"within 5 Å": 0.0, "beyond": 0.0}, "included_correction_for_periodic_images_eV": 0.0, "near_atoms_angstrom": {"H148": [0.46, -0.31, 0.47], "Si147": [-0.46, 0.31, -0.47], "O206": [-0.83, 1.79, 0.13], "O196": [-1.76, -0.65, -0.65], "O199": [0.22, 0.35, -1.94], "Si176": [1.53, 1.17, -2.41], "O249": [0.0, 0.33, 3.07], "O190": [2.28, -0.43, 2.06], "O211": [1.15, -2.83, 0.72], "Si159": [-2.16, -2.21, -0.81], "O248": [2.83, 0.63, -1.61], "Si156": [-0.49, 3.14, 0.97], "O253": [-1.42, -3.08, 0.35], "O200": [1.28, 2.65, -1.78], "O227": [1.29, -2.52, -1.95], "O238": [-0.51, -2.2, 2.66], "Si183": [-0.24, -3.22, 1.45], "Si161": [1.6, 0.54, 3.14], "Si179": [-1.06, -0.85, 3.31]}}], "hydrogen's_vibrations_in_r²SCAN": {"charge": "0", "stretches_with_only_that_bond's_atoms_moving_per_cm": [{"bond": "Si147–H148", "length_angstrom": 1.458, "with_H": {"harmonic": 2377, "anharmonic_fundamental": 2323}, "with_D": {"harmonic": 1711, "anharmonic_fundamental": 1682}}], "harmonic_modes_of_its_H_with_all_other_atoms_held_per_cm": [836, 903, 2341], "their_zero_point_energy_eV": {"H": 0.253, "D": 0.179}}, "run_times": ["r²SCAN relaxation in our DFT code, 34 runs (261 to 263 atoms): 49 to 1,407 s each on 16 vCPUs (AMD EPYC, AMD EPYC 9755, AMD EPYC 9R45, Intel Xeon, Intel Xeon 6975P-C).", "search of the defect's forms with the learned potential PET-MAD, 5 runs (261 to 263 atoms): 213 to 631 s each on 16 vCPUs (AMD EPYC, Intel Xeon).", "r²SCAN single point with a search for lower states in our DFT code, 8 runs (261 to 263 atoms): 105 to 1,019 s each on 16 vCPUs (AMD EPYC, AMD EPYC 9R45, Intel Xeon).", "r²SCAN rough single points on the proposed forms in our DFT code, 9 runs (261 to 263 atoms): 66 to 401 s each on 16 vCPUs (AMD EPYC, AMD EPYC 9755, Intel Xeon, Intel Xeon 6975P-C).", "HSE06 relaxation in our DFT code, 5 runs (261 to 262 atoms): 15 to 27 s each on one H200.", "HSE06 single point with a search for lower states in our DFT code, 5 runs (261 to 262 atoms): 33 to 48 s each on one H200.", "HISS single point with a search for lower states in our DFT code, 5 runs (261 to 262 atoms): 49 to 67 s each on one H200.", "TASK single point with a search for lower states in our DFT code, 4 runs (261 to 262 atoms): 126 to 253 s each on 16 vCPUs (AMD EPYC).", "relaxations with a learned potential, and not DFT, 8 runs (262 to 263 atoms): 7 to 16 s each on one shared H100.", "r²SCAN displacements of hydrogen in our DFT code (262 atoms): 340 s on 16 vCPUs (AMD EPYC).", "HSE06 relaxation in our DFT code, 3 runs (263 atoms): 278 to 787 s each on 16 vCPUs (AMD EPYC, Intel Xeon).", "HSE06 single point with a search for lower states in our DFT code, 3 runs (263 atoms): 636 to 2,938 s each on 32 vCPUs (AMD EPYC, Intel Xeon).", "r²SCAN relaxation in our DFT code, 3 runs (262 atoms): 12 to 24 s each on one H100."]}